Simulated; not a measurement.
{"formula": "YAl3", "space_group": "P6_3/mmc", "property": "relaxed structure and ground state", "method": {"name": "PBEsol", "program": "VASP 6.6.1", "in_general": "The crystal is relaxed with density functional theory in VASP, a plane-wave PAW code, using PBEsol, a GGA functional, with spin. DFT starts from a learned potential's guess (PET-MAD or PET-OMat) where that lies near the starting structure, and from the starting structure too where the guess goes far. A few collinear magnetic orders are tried wherever a moment survives, and the relaxation keeps the starting symmetry unless such an order lowers it. All this is at 0 K, for perfectly ordered crystals, without zero-point energy, spin–orbit coupling, a Hubbard U or long-range dispersion forces. VASP gives the energies, forces and stresses, and our own optimiser moves the atoms and the cell, with the stress corrected for the finite cutoff."}, "structure": {"cell": {"a": 6.244, "c": 4.548}, "sites": [["Y", "2c", "1/3", "2/3", 0.25], ["Al", "6h", 0.8524, 0.7048, 0.25]], "relaxed_in": "PBEsol", "starting_structure": "a calculated one from the Materials Project", "before_relaxation": {"space_group": "P6_3/mmc", "cell": {"a": 6.266, "c": 4.595}, "sites": [["Y", "2c", "1/3", "2/3", 0.25], ["Al", "6h", 0.8548, 0.7096, 0.25]]}}, "values": {"volume_Å3_per_atom": 19.2, "density_g_per_cm3": 3.67, "formation_energy_eV_per_atom": -0.454, "band_gap_eV": 0.0, "magnetic_order": "none"}, "notes_on_the_results": {"notes": ["Relaxed YAl₃: space group P6_3/mmc, 8 atoms in the primitive cell, 19.20 Å³ per atom, 3.67 g/cm³", "Neighbours: Y has 12 Al (6 at 3.03 and 6 at 3.13 Å) [anticuboctahedron]. Al has 6 Al (2 at 2.76 and 4 at 2.78 Å) and 4 Y (2 at 3.03 and 2 at 3.13 Å).", "Formation energy: −0.454 eV per atom, from hcp Y (space group P6_3/mmc) and fcc Al (space group Fm-3m).", "Magnetism: no moments survive from a start with parallel spins.", "Band gap (PBEsol): none, so it is a metal. The density of states at the Fermi level, averaged over about 0.1 eV, is 0.34 per eV per atom."]}, "run_times": {"this_calculation": ["VASP, PBEsol single point, 2 runs (8 atoms): 30 s (36 k-points, spin-polarised, light settings) and 36 s (441 k-points) on 16 vCPUs (AMD EPYC).", "The learned potential PET-OMat, finite-difference Hessian to precondition DFT's relaxation, 2 runs (8 atoms): 10 to 13 s each on 4 vCPUs.", "VASP, PBEsol relaxation, 2 runs (8 atoms): 50 s (175 k-points, 3 steps) and 1.7 min (441 k-points, 4 steps) on 16 vCPUs (AMD EPYC).", "VASP, PBEsol single point with band energies (8 atoms, 441 k-points, bands at 96 k-points): 48 s on 16 vCPUs (AMD EPYC).", "Together these used 72 vCPU-minutes."]}}